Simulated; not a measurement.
{"series": "Adatoms on bare RuAl(110)", "what_changes": "the adatom", "about": "These values are gathered from the members' own records, and the series may have further members that aren't given here. A pair of members is compared in the methods that have both. The methods disagree on it if two put it in opposite orders, each by more than any stated margin, and it's otherwise too close to tell if one is within that margin. Signs are counted likewise. A percentage is null where the mean size is within the margin. Agreement between methods doesn't show that they're right.", "quantities": [{"quantity": "barrier for hopping, in the easiest direction, in eV", "methods_and_checks": ["Plane-wave PAW in the DFT code. Sites and paths were searched on a learned potential that was corrected to each member's first method, and were converged in every semilocal one, while any hybrid's values are single points. A barrier for hopping is the highest saddle on the lowest route that was found from the adatom's lowest site to a copy of it, less that site's energy. On flat faces, mostly of metals, r²SCAN+rVV10's barriers have a median error of 26% against 87 measurements, which misses our mark of 20%. Only 9 of them weren't on metals."], "members": [{"member": "H", "note": "Its own record lists a doubt.", "rev-vdW-DF2": 0.334, "RPBE": 0.348}, {"member": "B", "note": "Its own record lists a doubt.", "rev-vdW-DF2": 1.691, "r²SCAN+rVV10": 1.762, "RPBE": 1.656}, {"member": "C", "note": "Its own record lists a doubt.", "rev-vdW-DF2": 1.65, "r²SCAN+rVV10": 1.755, "RPBE": 1.615}, {"member": "N", "note": "Its own record lists a doubt.", "rev-vdW-DF2": 1.183, "r²SCAN+rVV10": 1.282, "RPBE": 1.126}, {"member": "O", "note": "Its own record lists a doubt.", "rev-vdW-DF2": 0.68, "r²SCAN+rVV10": 0.746, "RPBE": 0.614}, {"member": "F", "note": "Its own record lists a doubt.", "rev-vdW-DF2": 0.057, "r²SCAN+rVV10": 0.051, "RPBE": 0.02}, {"member": "Na", "note": "Its own record lists a doubt.", "rev-vdW-DF2": 0.083, "RPBE": 0.075}, {"member": "Al", "note": "Its own record lists a doubt.", "rev-vdW-DF2": 0.742, "r²SCAN+rVV10": 0.852, "RPBE": 0.719}, {"member": "Si", "note": "Its own record lists a doubt.", "rev-vdW-DF2": 1.237, "r²SCAN+rVV10": 1.369, "RPBE": 1.19}, {"member": "P", "note": "Its own record lists a doubt.", "rev-vdW-DF2": 1.154, "r²SCAN+rVV10": 1.269, "RPBE": 1.122}, {"member": "S", "note": "Its own record lists a doubt.", "rev-vdW-DF2": 0.703, "r²SCAN+rVV10": 0.729, "RPBE": 0.68}, {"member": "Cl", "note": "Its own record lists a doubt.", "rev-vdW-DF2": 0.216, "RPBE": 0.2}, {"member": "Ti", "note": "Its own record lists a doubt.", "rev-vdW-DF2": 1.197, "r²SCAN+rVV10": 1.139, "RPBE": 1.135}, {"member": "V", "note": "Its own record lists a doubt.", "rev-vdW-DF2": 1.272, "r²SCAN+rVV10": 0.997, "RPBE": 1.078}, {"member": "Cr", "note": "Its own record lists a doubt.", "rev-vdW-DF2": 0.775, "r²SCAN+rVV10": 0.613, "RPBE": 0.633}, {"member": "Mn", "note": "Its own record lists a doubt.", "rev-vdW-DF2": 0.7, "RPBE": 0.609}, {"member": "Fe", "note": "Its own record lists a doubt.", "rev-vdW-DF2": 0.843, "r²SCAN+rVV10": 0.799, "RPBE": 0.75}, {"member": "Co", "note": "Its own record lists a doubt.", "rev-vdW-DF2": 0.687, "r²SCAN+rVV10": 0.607, "RPBE": 0.593}, {"member": "Cu", "note": "Its own record lists a doubt.", "rev-vdW-DF2": 0.353, "r²SCAN+rVV10": 0.373, "RPBE": 0.321}, {"member": "Zn", "note": "Its own record lists a doubt.", "rev-vdW-DF2": 0.298, "r²SCAN+rVV10": 0.407, "RPBE": 0.232}, {"member": "Ga", "note": "Its own record lists a doubt.", "rev-vdW-DF2": 0.51, "RPBE": 0.437}, {"member": "Ge", "note": "Its own record lists a doubt.", "rev-vdW-DF2": 0.945, "r²SCAN+rVV10": 1.069, "RPBE": 0.884}, {"member": "Y", "note": "Its own record lists a doubt.", "rev-vdW-DF2": 0.534, "r²SCAN+rVV10": 0.487, "RPBE": 0.494}, {"member": "Zr", "note": "Its own record lists a doubt.", "rev-vdW-DF2": 1.185, "r²SCAN+rVV10": 1.16, "RPBE": 1.097}, {"member": "Nb", "note": "Its own record lists a doubt.", "rev-vdW-DF2": 1.482, "r²SCAN+rVV10": 1.394, "RPBE": 1.332}, {"member": "Mo", "note": "Its own record lists a doubt.", "rev-vdW-DF2": 1.431, "r²SCAN+rVV10": 1.309, "RPBE": 1.288}, {"member": "Ru", "note": "Its own record lists a doubt.", "rev-vdW-DF2": 0.831, "r²SCAN+rVV10": 0.749, "RPBE": 0.713}, {"member": "Rh", "note": "Its own record lists a doubt.", "rev-vdW-DF2": 0.48, "r²SCAN+rVV10": 0.558, "RPBE": 0.455}, {"member": "Pd", "note": "Its own record lists a doubt.", "rev-vdW-DF2": 0.449, "RPBE": 0.422}, {"member": "Ag", "note": "Its own record lists a doubt.", "rev-vdW-DF2": 0.234, "RPBE": 0.207}, {"member": "In", "note": "Its own record lists a doubt.", "rev-vdW-DF2": 0.317, "RPBE": 0.229}, {"member": "Sn", "note": "Its own record lists a doubt.", "rev-vdW-DF2": 0.7, "r²SCAN+rVV10": 0.784, "RPBE": 0.636}, {"member": "Sb", "note": "Its own record lists a doubt.", "rev-vdW-DF2": 0.672, "r²SCAN+rVV10": 0.729, "RPBE": 0.641}, {"member": "Hf", "note": "Its own record lists a doubt.", "rev-vdW-DF2": 1.39, "r²SCAN+rVV10": 1.395, "RPBE": 1.28}, {"member": "Ta", "note": "Its own record lists a doubt.", "rev-vdW-DF2": 1.71, "r²SCAN+rVV10": 1.729, "RPBE": 1.574}, {"member": "W", "note": "Its own record lists a doubt.", "rev-vdW-DF2": 1.723, "r²SCAN+rVV10": 1.691, "RPBE": 1.576}, {"member": "Re", "note": "Its own record lists a doubt.", "rev-vdW-DF2": 1.462, "r²SCAN+rVV10": 1.51, "RPBE": 1.332}, {"member": "Os", "note": "Its own record lists a doubt.", "rev-vdW-DF2": 1.096, "r²SCAN+rVV10": 1.065, "RPBE": 0.981}, {"member": "Ir", "note": "Its own record lists a doubt.", "rev-vdW-DF2": 0.671, "r²SCAN+rVV10": 0.665, "RPBE": 0.632}, {"member": "Pt", "note": "Its own record lists a doubt.", "rev-vdW-DF2": 0.534, "r²SCAN+rVV10": 0.612, "RPBE": 0.519}, {"member": "Au", "note": "Its own record lists a doubt.", "rev-vdW-DF2": 0.229, "r²SCAN+rVV10": 0.287, "RPBE": 0.209}, {"member": "Pb", "note": "Its own record lists a doubt.", "rev-vdW-DF2": 0.51, "RPBE": 0.428}, {"member": "Bi", "note": "Its own record lists a doubt.", "rev-vdW-DF2": 0.526, "r²SCAN+rVV10": 0.569, "RPBE": 0.498}]}, {"quantity": "barrier for hopping, in any other direction, in eV", "methods_and_checks": ["Plane-wave PAW in the DFT code. Sites and paths were searched on a learned potential that was corrected to each member's first method, and were converged in every semilocal one, while any hybrid's values are single points. A barrier for hopping is the highest saddle on the lowest route that was found from the adatom's lowest site to a copy of it, less that site's energy. On flat faces, mostly of metals, r²SCAN+rVV10's barriers have a median error of 26% against 87 measurements, which misses our mark of 20%. Only 9 of them weren't on metals."], "members": [{"member": "H", "note": "Its own record lists a doubt.", "rev-vdW-DF2": 0.69, "r²SCAN+rVV10": 0.692, "RPBE": 0.681}, {"member": "F", "note": "Its own record lists a doubt.", "rev-vdW-DF2": 0.661, "r²SCAN+rVV10": 0.611, "RPBE": 0.576}, {"member": "Na", "note": "Its own record lists a doubt.", "rev-vdW-DF2": 0.162, "r²SCAN+rVV10": 0.13, "RPBE": 0.125}, {"member": "Al", "note": "Its own record lists a doubt.", "rev-vdW-DF2": 0.966, "r²SCAN+rVV10": 1.048, "RPBE": 0.899}, {"member": "Ti", "note": "Its own record lists a doubt.", "rev-vdW-DF2": 1.278, "r²SCAN+rVV10": 1.255, "RPBE": 1.161}, {"member": "V", "note": "Its own record lists a doubt.", "rev-vdW-DF2": 1.322, "r²SCAN+rVV10": 0.997, "RPBE": 1.094}, {"member": "Zn", "note": "Its own record lists a doubt.", "rev-vdW-DF2": 0.602, "r²SCAN+rVV10": 0.599, "RPBE": 0.548}, {"member": "Ga", "note": "Its own record lists a doubt.", "rev-vdW-DF2": 0.828, "r²SCAN+rVV10": 0.91, "RPBE": 0.747}, {"member": "Ge", "note": "Its own record lists a doubt.", "rev-vdW-DF2": 0.955, "r²SCAN+rVV10": 1.076, "RPBE": 0.893}, {"member": "Y", "note": "Its own record lists a doubt.", "rev-vdW-DF2": 0.8, "r²SCAN+rVV10": 0.777, "RPBE": 0.706}, {"member": "Zr", "note": "Its own record lists a doubt.", "rev-vdW-DF2": 1.205, "r²SCAN+rVV10": 1.172, "RPBE": 1.125}, {"member": "In", "note": "Its own record lists a doubt.", "rev-vdW-DF2": 0.618, "r²SCAN+rVV10": 0.67, "RPBE": 0.544}, {"member": "Pb", "note": "Its own record lists a doubt.", "rev-vdW-DF2": 0.521, "RPBE": 0.455}]}, {"quantity": "adsorption energy, in eV", "methods_and_checks": ["Plane-wave PAW in the DFT code. Sites and paths were searched on a learned potential that was corrected to each member's first method, and were converged in every semilocal one, while any hybrid's values are single points. An adsorption energy is from the clean slab and the free atom, and is negative where the atom binds. Against 26 measured adsorption energies of metal atoms, nearly all on metals, r²SCAN+rVV10's median error is 26% (0.53 eV; always guessing the measured median gives 15%), and it binds too strongly in 21. That misses our mark of 10%."], "members": [{"member": "H", "note": "Its own record lists a doubt.", "rev-vdW-DF2": -3.074, "r²SCAN+rVV10": -3.112, "RPBE": -2.813}, {"member": "B", "note": "Its own record lists a doubt.", "rev-vdW-DF2": -6.379, "r²SCAN+rVV10": -6.586, "RPBE": -6.003}, {"member": "C", "note": "Its own record lists a doubt.", "rev-vdW-DF2": -7.532, "r²SCAN+rVV10": -7.532, "RPBE": -7.092}, {"member": "N", "note": "Its own record lists a doubt.", "rev-vdW-DF2": -6.035, "r²SCAN+rVV10": -5.784, "RPBE": -5.499}, {"member": "O", "note": "Its own record lists a doubt.", "rev-vdW-DF2": -6.251, "r²SCAN+rVV10": -6.105, "RPBE": -5.531}, {"member": "F", "note": "Its own record lists a doubt.", "rev-vdW-DF2": -4.763, "r²SCAN+rVV10": -4.596, "RPBE": -4.184}, {"member": "Na", "note": "Its own record lists a doubt.", "rev-vdW-DF2": -2.086, "r²SCAN+rVV10": -2.268, "RPBE": -1.86}, {"member": "Al", "note": "Its own record lists a doubt.", "rev-vdW-DF2": -4.212, "r²SCAN+rVV10": -4.535, "RPBE": -3.769}, {"member": "Si", "note": "Its own record lists a doubt.", "rev-vdW-DF2": -5.683, "r²SCAN+rVV10": -5.943, "RPBE": -5.178}, {"member": "P", "note": "Its own record lists a doubt.", "rev-vdW-DF2": -5.444, "r²SCAN+rVV10": -5.557, "RPBE": -4.877}, {"member": "S", "note": "Its own record lists a doubt.", "rev-vdW-DF2": -5.375, "r²SCAN+rVV10": -5.477, "RPBE": -4.778}, {"member": "Cl", "note": "Its own record lists a doubt.", "rev-vdW-DF2": -3.698, "r²SCAN+rVV10": -3.801, "RPBE": -3.167}, {"member": "Ti", "note": "Its own record lists a doubt.", "rev-vdW-DF2": -6.086, "r²SCAN+rVV10": -5.601, "RPBE": -5.366}, {"member": "V", "note": "Its own record lists a doubt.", "rev-vdW-DF2": -5.295, "r²SCAN+rVV10": -4.707, "RPBE": -4.496}, {"member": "Cr", "note": "Its own record lists a doubt.", "rev-vdW-DF2": -3.355, "r²SCAN+rVV10": -3.114, "RPBE": -2.748}, {"member": "Mn", "note": "Its own record lists a doubt.", "rev-vdW-DF2": -3.439, "r²SCAN+rVV10": -3.493, "RPBE": -2.96}, {"member": "Fe", "note": "Its own record lists a doubt.", "rev-vdW-DF2": -4.214, "r²SCAN+rVV10": -4.162, "RPBE": -3.569}, {"member": "Co", "note": "Its own record lists a doubt.", "rev-vdW-DF2": -4.16, "r²SCAN+rVV10": -4.004, "RPBE": -3.444}, {"member": "Cu", "note": "Its own record lists a doubt.", "rev-vdW-DF2": -3.158, "r²SCAN+rVV10": -3.475, "RPBE": -2.677}, {"member": "Zn", "note": "Its own record lists a doubt.", "rev-vdW-DF2": -1.585, "r²SCAN+rVV10": -1.99, "RPBE": -1.175}, {"member": "Ga", "note": "Its own record lists a doubt.", "rev-vdW-DF2": -3.695, "r²SCAN+rVV10": -4.006, "RPBE": -3.166}, {"member": "Ge", "note": "Its own record lists a doubt.", "rev-vdW-DF2": -5.038, "r²SCAN+rVV10": -5.28, "RPBE": -4.439}, {"member": "Y", "note": "Its own record lists a doubt.", "rev-vdW-DF2": -5.687, "r²SCAN+rVV10": -5.827, "RPBE": -5.023}, {"member": "Zr", "note": "Its own record lists a doubt.", "rev-vdW-DF2": -7.038, "r²SCAN+rVV10": -6.696, "RPBE": -6.214}, {"member": "Nb", "note": "Its own record lists a doubt.", "rev-vdW-DF2": -6.871, "r²SCAN+rVV10": -6.326, "RPBE": -5.874}, {"member": "Mo", "note": "Its own record lists a doubt.", "rev-vdW-DF2": -5.347, "r²SCAN+rVV10": -4.52, "RPBE": -4.249}, {"member": "Ru", "note": "Its own record lists a doubt.", "rev-vdW-DF2": -5.593, "r²SCAN+rVV10": -5.092, "RPBE": -4.558}, {"member": "Rh", "note": "Its own record lists a doubt.", "rev-vdW-DF2": -5.241, "r²SCAN+rVV10": -4.951, "RPBE": -4.353}, {"member": "Pd", "note": "Its own record lists a doubt.", "rev-vdW-DF2": -3.962, "r²SCAN+rVV10": -4.305, "RPBE": -3.261}, {"member": "Ag", "note": "Its own record lists a doubt.", "rev-vdW-DF2": -2.557, "r²SCAN+rVV10": -2.777, "RPBE": -1.997}, {"member": "In", "note": "Its own record lists a doubt.", "rev-vdW-DF2": -3.285, "r²SCAN+rVV10": -3.522, "RPBE": -2.702}, {"member": "Sn", "note": "Its own record lists a doubt.", "rev-vdW-DF2": -4.464, "r²SCAN+rVV10": -4.647, "RPBE": -3.813}, {"member": "Sb", "note": "Its own record lists a doubt.", "rev-vdW-DF2": -4.31, "r²SCAN+rVV10": -4.348, "RPBE": -3.594}, {"member": "Hf", "note": "Its own record lists a doubt.", "rev-vdW-DF2": -7.034, "r²SCAN+rVV10": -7.156, "RPBE": -6.268}, {"member": "Ta", "note": "Its own record lists a doubt.", "rev-vdW-DF2": -7.604, "r²SCAN+rVV10": -7.543, "RPBE": -6.719}, {"member": "W", "note": "Its own record lists a doubt.", "rev-vdW-DF2": -6.853, "r²SCAN+rVV10": -6.248, "RPBE": -5.703}, {"member": "Re", "note": "Its own record lists a doubt.", "rev-vdW-DF2": -5.909, "r²SCAN+rVV10": -5.64, "RPBE": -4.866}, {"member": "Os", "note": "Its own record lists a doubt.", "rev-vdW-DF2": -6.486, "r²SCAN+rVV10": -6.151, "RPBE": -5.428}, {"member": "Ir", "note": "Its own record lists a doubt.", "rev-vdW-DF2": -6.353, "r²SCAN+rVV10": -6.061, "RPBE": -5.345}, {"member": "Pt", "note": "Its own record lists a doubt.", "rev-vdW-DF2": -5.709, "r²SCAN+rVV10": -5.842, "RPBE": -4.857}, {"member": "Au", "note": "Its own record lists a doubt.", "rev-vdW-DF2": -3.372, "r²SCAN+rVV10": -3.672, "RPBE": -2.683}, {"member": "Pb", "note": "Its own record lists a doubt.", "rev-vdW-DF2": -4.098, "r²SCAN+rVV10": -4.184, "RPBE": -3.435}, {"member": "Bi", "note": "Its own record lists a doubt.", "rev-vdW-DF2": -3.966, "r²SCAN+rVV10": -3.869, "RPBE": -3.223}], "agreement": {"margin": 0.02, "all methods": {"on_each_member's_sign": {"agree": 43, "disagree": 0}, "on_each_pair's_order": {"agree": 840, "disagree": 50, "too_close_to_tell": 13}}, "r²SCAN+rVV10 against rev-vdW-DF2": {"on_each_member's_sign": {"agree": 43, "disagree": 0}, "on_each_pair's_order": {"agree": 851, "disagree": 39, "too_close_to_tell": 13}, "mean_difference": 0.0417, "mean_absolute_difference_as_percent_of_the_mean_size": 5.0, "mean_absolute_difference_in_changes_between_members_as_percent_of_their_mean_size": 19.9}, "RPBE against rev-vdW-DF2": {"on_each_member's_sign": {"agree": 43, "disagree": 0}, "on_each_pair's_order": {"agree": 865, "disagree": 25, "too_close_to_tell": 13}, "mean_difference": 0.682, "mean_absolute_difference_as_percent_of_the_mean_size": 13.8, "mean_absolute_difference_in_changes_between_members_as_percent_of_their_mean_size": 14.6}}}]}